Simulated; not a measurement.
{"formula": "MgFeGa4O8", "space_group": "Cm", "property": "refractive index and optical absorption", "method": {"name": "r²SCAN+U by independent particles, moved to HSE06's gap, without excitons, local fields, phonons or spin–orbit coupling", "program": "dft", "known_error": "We have no test on magnets, and in our tests on 54 other crystals with direct gaps over 1.2 eV, it missed the refractive index measured below the gap by 3% on average."}, "notes": ["In a magnet one shift for all transitions is crude, and those within an ion's own shell, which colour many such crystals, are missing.", "HSE06 can hold up moments and open a false gap in a compound that is really a metal, as many with one d electron or a mixed valence are.", "The onsets share the error of HSE06's gap. In our tests on 44 magnetic insulators of 3d metals, HSE06 missed the measured gap, mostly an edge of absorption, by 0.7 eV on average, and was usually too wide.", "The remaining notes are on the crystal's structure and ground state.", "In our tests on oxides, the gap in r²SCAN with a U missed measured ones by 0.5 eV on average, and was about as often too wide as too narrow.", "r²SCAN+U can choose the wrong magnetic order, or give one to a crystal that really has none.", "With a U, an order of the d orbitals can distort a crystal far more than it really does."], "caution": "Some of these results are doubtful; see the notes after them.", "values": {"refractive_index_at_long_wavelengths": 1.92, "electronic_permittivity": 3.67, "refractive_index_at_589_nm": 1.96, "birefringence_at_long_wavelengths": 0.007, "birefringence_at_589_nm": 0.006, "abbe_number": null, "onset_of_direct_absorption_at_1_per_μm_eV": 3.68, "onset_above_band_gap_eV": 2.67, "onset_of_direct_absorption_at_10_per_μm_eV": 4.75, "direct_absorption_at_589_nm_per_μm": 0.13, "efficiency_of_an_ideal_solar_cell_0.5_μm_thick_by_direct_absorption_percent": 2.9}, "structure": {"cell": {"a": 10.239, "b": 5.908, "c": 5.887, "beta": 124.94}, "sites": [["Mg", "2a", 0, 0, 0], ["Fe", "2a", 0.377, 0, 0.1314], ["Ga", "2a", 0.3757, 0, 0.6394], ["Ga", "2a", 0.7585, 0, 0.2763], ["Ga", "4b", 0.1313, 0.2439, 0.6383], ["O", "2a", 0.1277, 0, 0.8536], ["O", "2a", 0.1382, 0, 0.4096], ["O", "2a", 0.6228, 0, 0.8728], ["O", "2a", 0.6301, 0, 0.4102], ["O", "4b", 0.3627, 0.2349, 0.8576], ["O", "4b", 0.3898, 0.2407, 0.407]], "relaxed_in": "r²SCAN+U (U = 2.5 eV on Fe)", "starting_structure": "a calculated one from the Alexandria database"}, "ground_state": {"method": "r²SCAN+U", "program": "dft", "energy_above_hull_meV_per_atom": 46, "magnetic_order": "antiferromagnetic"}, "notes_on_the_results": {"notes": ["Every transition is moved up by 0.51 eV, which makes the least direct gap 1.16 eV, as in HSE06. The band gap in HSE06 is 1.01 eV, and without phonons nothing is absorbed between the two.", "The transition across r²SCAN+U's least direct gap is forbidden or nearly so: its Kane energy 2|p|²/m is under 0.01 eV. The first transition at that point whose mean Kane energy is 1 eV or more lies 2.75 eV higher.", "Direct absorption that is under 1 per μm, but can still matter in a thick piece, begins at the least direct gap of 1.16 eV.", "Some polarisation reaches 1 per μm at 3.50 eV, and at 3.78 eV all of them do, a spread of 0.28 eV. The first polarisation lies at 59° from a and the last along b, 90° apart.", "Up to 8 eV, the mean ε₂, smoothed by 0.1 eV, has a peak of 2.0 at 7.0 eV.", "Light of 589 nm lies above the direct gap, so the index there is the real part of a complex one, which we haven't tested and which can change fast with the wavelength. The mean index rises by 0.0293 from 656 to 486 nm, for an Abbe number of 32.7, which doesn't count, since the crystal absorbs at or near those wavelengths.", "Sunlight (AM1.5G) offers 47.9 mA/cm² above the band gap of 1.01 eV, of which a film 500 nm thick on a mirror, with no reflection at its front, absorbs 4.9 by direct transitions. With only the radiative loss of a perfect absorber with that gap, a film's efficiency would be 2.9%.", "The remaining notes are on the crystal's structure and ground state.", "The crystal's structure is within 0.1 Å of space group R3m.", "The crystal's relaxation began in space group R3m with 14 atoms in the primitive cell, and didn't keep that symmetry."]}, "run_times": {"this_property": ["HSE06 single point with band energies (28 atoms, 24 k-points, bands at 3 k-points, spin-polarised): 2.0 min on 16 vCPUs (AMD EPYC).", "r²SCAN+U single point with independent-particle optics (28 atoms, 160 k-points, 40-point k-mesh for the optics, 206 bands, k·p interpolation between the k-points, spin-polarised): 1.8 min on 16 vCPUs (AMD EPYC).", "r²SCAN+U single point with independent-particle optics (28 atoms, 160 k-points, 1 k-point for the optics, 45 empty bands, spin-polarised): 2.4 min on 16 vCPUs (AMD EPYC).", "Together these used 99 vCPU-minutes."]}}